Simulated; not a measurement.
{"formula": "MnF4", "space_group": "Cmce", "property": "electric field gradients and quadrupole couplings", "method": {"name": "r²SCAN+U+rVV10 (U = 1.7 eV on Mn)", "program": "dft", "known_error": "In our tests on 74 crystals, none a known magnet or with a U, 83 quadrupole couplings lay typically 10% from the measured ones, but small ones can be far off, and in four salts with nearly degenerate d orbitals Fe's Mössbauer splittings were mostly 1.6 to 3 times too large."}, "notes": ["The gradients are for atoms at rest. Vzz is the tensor's principal value of largest size. A coupling is the size of eQVzz/h, for the isotope's tabulated quadrupole moment Q (Stone, IAEA, INDC(NDS)-0833, 2021). A site's number counts its element's sites in the structure's order.", "The gradients are those of the magnetic state, whose order, uneven filling of the orbitals or slight distortion can give a site a gradient or an asymmetry that the structure's symmetry forbids. Where it makes a site's atoms differ, the largest is given. An NQR line leaves out the hyperfine field of that order, which would split it.", "The remaining notes are on the crystal's structure and ground state.", "In our tests on five chlorides and bromides, the gap in r²SCAN with a U was up to 1.5 eV too narrow. We have tested no fluoride, whose gap may be several eV too narrow.", "r²SCAN+U+rVV10 can choose the wrong magnetic order, or give one to a crystal that really has none."], "values": {"sites": {"Mn": {"Vzz_1e21_V_per_m2": -17.1, "asymmetry": 0.02, "Vzz_axis": "towards a neighbouring F", "isotope": "55Mn", "quadrupole_coupling_size_MHz": 137, "highest_NQR_line_MHz": 41.0}, "F1": {"Vzz_1e21_V_per_m2": 16.9, "asymmetry": 0.32}, "F2": {"Vzz_1e21_V_per_m2": 13.5, "asymmetry": 0.07}}}, "structure": {"cell": {"a": 5.269, "b": 9.44, "c": 4.481}, "sites": [["Mn", "4a", 0, 0, 0], ["F", "8e", 0.25, 0.0749, 0.25], ["F", "8f", 0, 0.1564, 0.7977]], "relaxed_in": "r²SCAN+U+rVV10 (U = 1.7 eV on Mn)", "starting_structure": "a calculated one from the Materials Project"}, "ground_state": {"method": "r²SCAN+U+rVV10", "program": "dft", "energy_above_hull_meV_per_atom": 55, "magnetic_order": "antiferromagnetic"}, "notes_on_the_results": {"notes": ["Among the atoms of Mn, Vzz lies along 2 different directions.", "By Löwdin's projections, Mn's d orbitals hold 4.77 electrons, and dxy + dx²−y² − (dxz + dyz)/2 − dz² is −0.27, with z along the axis of Vzz. These counts move charge from anions to cations, so they compare only between sites with like neighbours, and to about 0.03 electron. A positive imbalance makes Vzz more positive, but uneven p orbitals, which aren't counted, often outweigh it.", "The remaining notes are on the crystal's structure and ground state.", "The crystal's relaxation began in space group P2_1/c with 10 atoms in the primitive cell, and ended within 0.03 Å of the higher symmetry of space group Cmce.", "The crystal lies 55 meV per atom above another structure of this formula, one from the Materials Project in space group I4_1/a."]}, "run_times": {"this_property": ["r²SCAN+U+rVV10 single point with electric field gradients (10 atoms, 336 k-points, spin-polarised): 20 s on 16 vCPUs (Intel Xeon).", "r²SCAN+U+rVV10 single point (10 atoms, 336 k-points, spin-polarised): 32 s on 16 vCPUs (Intel Xeon).", "Together these used 14 vCPU-minutes."]}}